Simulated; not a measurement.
{"formula": "Pd7InBi2Sb2", "space_group": "C2/m", "property": "optical response and colour of a metal", "method": {"name": "r²SCAN", "program": "dft", "known_error": "In our tests on 21 metals, its reflectance near 633 nm missed the measured one by 4 percentage points in the median, but by 19 to 28 in copper, TiN and AuAl₂, and in an earlier test by 38 in VN."}, "notes": ["The spectrum is that of independent particles, without local fields or spin–orbit coupling. The free electrons' damping isn't calculated, but taken as 0.1 eV. The transitions between bands are smeared by 0.1 eV, and their lifetimes, which would smooth peaks and dips, are left out.", "A reflectance is a flat surface's at normal incidence, and the colour is that of its mirror reflection in daylight. They and ε are means over polarisations. The film is free-standing and has that mean ε, and the sunlight is AM1.5G. The sphere is far smaller than the wavelength, and a value for a range is a mean over photon energy.", "The lowest plasmon is taken as the first energy at which ε₁ rises through zero with an ε₂ under 2, or under 5 if that zero is sharp. The strongest peak of energy loss can lie far higher. Over 8 eV ε₁ often grazes zero, so the plasmon can be many eV wide, and another zero could have counted. Its energy hasn't been tested against measurement."], "values": {"unscreened_plasma_energy_of_free_electrons_eV": 4.19, "least_unscreened_plasma_energy_over_polarisations_eV": 2.41, "polarisation_of_plasmon_and_onset": "in the direction in which the crystal conducts best", "lowest_plasmon_eV": 13.33, "interband_onset_eV": null, "reflectance_percent": {"450 nm": 63, "550 nm": 68, "633 nm": 70, "650 nm": 71}, "permittivity_at_633_nm": {"ε1": -14, "ε2": 21}, "interband_ε2": {"0.5 eV": 78, "0.75 eV": 51, "1 eV": 56, "1.25 eV": 50, "1.5 eV": 37, "2 eV": 20, "3 eV": 9.2, "5 eV": 5.5}, "plasmonic_quality_−ε1/ε2_at_633_nm": 0.64, "colour_CIELAB": {"L*": 86, "a*": 0, "b*": 4, "C*": 4}, "sunlight_absorbed_by_an_opaque_piece_percent": 31, "daylight_through_a_10_nm_film_percent": 23, "width_of_hyperbolic_range_eV": 0.0, "absorption_of_a_small_sphere_in_water_um2_per_um3": {"400 to 700 nm": 17, "700 to 1350 nm": 3.2}, "mean_interband_ε2_from_800_to_2500_nm": 52}, "structure": {"cell": {"a": 5.722, "b": 5.73, "c": 15.166, "beta": 96.35}, "sites": [["Pd", "2a", 0, 0, 0], ["Pd", "4i", 0.1329, 0, 0.4177], ["Pd", "8j", 0.2112, 0.2501, 0.868], ["In", "2b", 0, 0.5, 0], ["Bi", "4i", 0.3666, 0, 0.59], ["Sb", "4i", 0.0712, 0, 0.2427]], "relaxed_in": "r²SCAN", "starting_structure": "a calculated one from the Alexandria database"}, "ground_state": {"method": "r²SCAN", "program": "dft", "energy_above_hull_meV_per_atom": 72, "magnetic_order": "none"}, "notes_on_the_results": {"notes": ["The free electrons' plasma energy is 4.19 eV (4.9 along b, 4.7 at 4° from a and 2.4 nearly perpendicular to the ab plane). The plasmon is given for light polarised in the direction in which the crystal conducts best. That polarisation's ε₁ first rises through zero at 7.30 eV, but with an ε₂ of 2.5 that is too damped to count as a plasmon. With such a loss a zero counts only if its width is under a fifth of its energy, and this one's width is 4.00 eV. The lowest zero that is sharp, or has little loss, is the plasmon at 13.33 eV.", "For light polarised in the direction in which the crystal conducts best, the ε₂ of the transitions between bands is already over 1 at 0.3 eV, the lowest energy that is looked at, so no onset is given. A clear window, in which it stays under 1 just above the plasmon, is looked for only where the plasmon lies under 5 eV.", "At 633 nm, by axis, ε is −19 + 16i along b, −16 + 20i nearly perpendicular to the bc plane and −6.1 + 27i at 6° from c. Depending on the polarisation, the reflectance runs from 63 to 76%, a contrast of 14 points by the unrounded values.", "The absorption of a small sphere of it in water has no strong, clear peak between 0.5 and 5 eV, but rises to 91 μm² per μm³ by 5 eV. The sphere's plasmon needs ε₁ near −3.5 and a small ε₂.", "From 0.3 eV, the lowest energy that is looked at, to 1.14 eV, ε₁ is negative for one polarisation and positive for another, and that is the widest of several such stretches. But to count as hyperbolic it has to be larger in size than ε₂ in both, and no such range is 0.05 eV wide. Within that stretch it comes nearest at 0.44 eV, where ε is −121 + 120i along b and 39 + 79i perpendicular to the ab plane."]}, "run_times": {"this_property": ["r²SCAN single point with independent-particle optics (12 atoms, 256 k-points, 128-point k-mesh for the optics, 209 bands, k·p interpolation between the k-points): 2.3 min on 16 vCPUs (Intel Xeon)."]}}